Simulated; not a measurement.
{"formula": "LiMg3Ag", "space_group": "Cmcm", "property": "relaxed structure and formation energy", "method": {"name": "r²SCAN", "program": "dft", "known_error": "On alloys and other crystals with few anions or none in our tests, it missed measured formation enthalpies by 0.05 eV per atom and volumes by 1.5% on average. Its competing phases and elements may have used any of our builds. Put on one zero, their energies agreed within 0.13 meV per atom in nine of ten, but about one magnetic run in fifty ended in another state."}, "notes": ["A learned potential took the relaxation's first steps, and DFT finished it. No distortion of lower symmetry was looked for, except any that an order of spins or orbitals brings, so the crystal may be unstable against one.", "The hull is built from a list of measured and predicted phases of these elements, in the same method. Most of those were relaxed by a learned potential and then loosely by DFT, which in a few left the potential's cell as it was.", "In our tests the cohesive energies of 22 transition metals missed by 0.4 eV per atom on average, and a compound carries its elements' errors in proportion.", "The states at the Fermi level are averaged over about 0.1 eV.", "A label such as Mg1 counts that element's sites, in the structure's order.", "The formation energy is relative to bcc Li, hcp Mg and fcc Ag.", "Our list of phases has no other structure of this formula, so none was compared."], "structure": {"cell": {"a": 4.736, "b": 17.032, "c": 4.736}, "sites": [["Li", "4c", 0, 0.1561, 0.25], ["Mg", "4c", 0, 0.5589, 0.25], ["Mg", "4c", 0, 0.7498, 0.25], ["Mg", "4c", 0, 0.9403, 0.25], ["Ag", "4c", 0, 0.3462, 0.25]], "relaxed_in": "r²SCAN", "before_relaxation": {"source": "a calculated one from the Alexandria database", "space_group": "Cmcm", "cell": {"a": 4.748, "b": 17.288, "c": 4.733}, "sites": [["Li", "4c", 0, 0.1562, 0.25], ["Mg", "4c", 0, 0.5592, 0.25], ["Mg", "4c", 0, 0.7503, 0.25], ["Mg", "4c", 0, 0.9404, 0.25], ["Ag", "4c", 0, 0.3455, 0.25]]}}, "values": {"formation_energy_eV_per_atom": -0.158, "energy_above_hull_meV_per_atom": 0, "cohesive_energy_eV_per_atom": 2.07, "band_gap_eV": 0.0, "states_at_fermi_level_per_eV_per_atom": 0.3, "unenhanced_sommerfeld_coefficient_mJ_per_K2_per_mol_of_atoms": 0.71, "density_g_per_cm3": 3.26, "volume_Å3_per_atom": 19.1, "magnetic_order": "none", "dimensions_of_bonding": 3, "is_polar": false, "nearest_neighbours_Å": {"Li–Mg": 2.86, "Mg–Ag": 2.86}, "neighbours": {"Li": "8 Mg (4 at 2.86, 2 at 2.88 and 2 at 2.89 Å) and 5 Ag (1 at 3.24 and 4 at 3.35 Å)", "Mg1": "2 Ag at 2.87 Å, 2 Li at 2.89 Å and 9 Mg at 3.10 to 3.35 Å", "Mg2": "4 Li at 2.86 Å, 4 Ag at 2.88 Å and 6 Mg (1 at 3.24, 1 at 3.25 and 4 at 3.35 Å)", "Mg3": "2 Ag at 2.86 Å, 2 Li at 2.88 Å and 9 Mg at 3.11 to 3.35 Å", "Ag": "8 Mg (2 at 2.86, 2 at 2.87 and 4 at 2.88 Å) and 5 Li (1 at 3.24 and 4 at 3.35 Å)"}, "lowest_mixture_of_other_formulas": [{"formula": "LiMg2Ag", "space_group": "Fm-3m", "share_of_atoms": 0.8, "formation_energy_eV_per_atom": -0.194, "structure_is_from": "the Materials Project"}, {"formula": "Mg", "share_of_atoms": 0.2}], "energy_above_that_mixture_meV_per_atom": -2}, "notes_on_the_results": {"notes": ["The relaxed crystal is itself among the listed phases, one from Alexandria.", "No moments survive from a start with parallel spins."]}, "run_times": {"relaxation_and_ground_state": ["The learned potential PET-MAD, first guess at the structure, which DFT may not use (10 atoms): 23 s on 4 vCPUs (AMD EPYC).", "r²SCAN single point, 4 runs (10 atoms): from 12 s (48 k-points, spin-polarised) to 43 s (160 k-points, spin-polarised, light settings) on 4 vCPUs (Intel Xeon), summing to 95 s.", "r²SCAN relaxation, 2 runs (10 atoms): 9 s (512 k-points, 6 steps) and 11 s (224 k-points, 5 steps) on 16 vCPUs.", "r²SCAN single point with band energies (10 atoms, 280 k-points, bands at 214 k-points): 12 s on 16 vCPUs (Intel Xeon).", "Together these used 16 vCPU-minutes."]}}